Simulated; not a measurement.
{"formula": "CsTcO4", "space_group": "Pnma", "property": "Seebeck coefficient against doping and temperature", "of": {"carriers": "electrons"}, "method": {"name": "Boltzmann equation at a constant relaxation time, on HSE06's bands with spin–orbit coupling, as our own script fitted them to its levels and r²SCAN's", "program": "The DFT code and BoltzTraP2 26.3.1", "known_error": "In our only tests with gaps over 1 eV in r²SCAN, on three oxides and TiCoSb, whose gaps reach 2.2 eV, it fell short of all 14 measured coefficients, typically by a third. Our checks add no k-points between the lines that a note describes, so a value can occasionally be off by several times what they show, above all where many bands cross near an edge, as in a supercell."}, "notes": ["Each mass is that of one parabolic band with as many electrons and the same conductivity or Seebeck coefficient.", "The values without an axis are for grains of all orientations side by side.", "While one sign of carrier conducts, the coefficient depends on how the relaxation time changes with energy, and not on its length. The second set of values has scattering in proportion to the density of states, which in doped crystals missed measurements by more, nearly always falling short, and sometimes had the wrong sign.", "Doping only moves the Fermi level in the static crystal's bands, which is crude at 10²¹ per cm³. Phonon drag and polarons are left out, and whether the crystal can be so doped or so heated isn't calculated.", "The remaining notes are on the crystal's structure and ground state.", "The gap in r²SCAN is typically 20 to 30% too narrow, by our tests."], "caution": "Some of these results are doubtful; see the notes after them.", "values": {"net_doping_per_cm3": [1e+18, 1e+19, 1e+20, 1e+21], "seebeck_coefficient_microvolt_per_K": {"300 K": [-683, -485, -294, -142], "600 K": [-801, -603, -406, -215], "900 K": [-840, -642, -444, -246]}, "seebeck_coefficient_with_scattering_by_density_of_states_microvolt_per_K": {"300 K": [-595, -397, -203, -34], "600 K": [-715, -516, -319, -129], "900 K": [-775, -576, -378, -183]}, "seebeck_coefficient_by_axis_microvolt_per_K": {"a": {"300 K": [-693, -495, -307, -178], "600 K": [-828, -630, -432, -242], "900 K": [-858, -660, -461, -263]}, "b": {"300 K": [-687, -490, -297, -140], "600 K": [-799, -601, -404, -212], "900 K": [-838, -640, -442, -244]}, "c": {"300 K": [null, null, null, null], "600 K": [null, null, null, null], "900 K": [null, null, null, null]}}, "conductivity_over_relaxation_time_1e18_per_ohm_m_s": {"300 K": [0.0053, 0.053, 0.51, 3.6], "600 K": [0.0025, 0.025, 0.25, 2.2], "900 K": [0.0016, 0.016, 0.16, 1.5]}, "conductivity_over_relaxation_time_by_axis_1e18_per_ohm_m_s": {"a": {"300 K": [0.0032, 0.031, 0.3, 2.2], "600 K": [0.0018, 0.018, 0.18, 1.6], "900 K": [0.0013, 0.013, 0.13, 1.2]}, "b": {"300 K": [0.0091, 0.09, 0.87, 6.4], "600 K": [0.0043, 0.043, 0.42, 3.7], "900 K": [0.0027, 0.027, 0.27, 2.5]}, "c": {"300 K": [null, null, null, null], "600 K": [null, null, null, null], "900 K": [null, null, null, null]}}, "fermi_level_above_the_conduction_band_bottom_eV": {"300 K": [-0.14, -0.08, -0.02, 0.05], "600 K": [-0.37, -0.25, -0.13, -0.01], "900 K": [-0.62, -0.44, -0.26, -0.08]}, "conductivity_mass_in_electron_masses": {"300 K": [5.3, 5.3, 5.6, 7.7], "600 K": [11, 11, 11, 13], "900 K": [18, 18, 18, 19]}, "seebeck_mass_in_electron_masses": {"300 K": [4.3, 4.4, 4.5, 5.6], "600 K": [5.4, 5.4, 5.4, 5.5], "900 K": [4.9, 4.9, 4.9, 4.7]}, "highest_power_factor_over_relaxation_time_1e10_W_per_m_K2_s": {"300 K": 7.4, "600 K": 10, "900 K": 8.9}, "doping_at_that_power_factor_per_cm3": {"300 K": 1e+21, "600 K": 1e+21, "900 K": 1e+21}, "seebeck_coefficient_at_that_power_factor_microvolt_per_K": {"300 K": -142, "600 K": -215, "900 K": -246}, "gap_of_these_bands_eV": 5.09}, "structure": {"cell": {"a": 5.681, "b": 5.984, "c": 14.335}, "sites": [["Cs", "4c", 0.0286, 0.25, 0.1276], ["Tc", "4c", 0.4523, 0.25, 0.8812], ["O", "4c", 0.1289, 0.25, 0.522], ["O", "4c", 0.1616, 0.25, 0.9145], ["O", "8d", 0.0079, 0.0159, 0.684]], "relaxed_in": "r²SCAN", "starting_structure": "a calculated one from the Materials Project"}, "ground_state": {"method": "r²SCAN", "program": "dft", "energy_above_hull_meV_per_atom": 0, "magnetic_order": "none"}, "notes_on_the_results": {"notes": ["The electrons are so heavy that they may hop rather than move in bands, which the calculation assumes.", "The bands are r²SCAN's, corrected by a fit to HSE06's own levels at 34 k-points. Near the edges the fit misses a point that is left out of it by about 1 meV, on average.", "The bands have a gap of 5.09 eV, against a gap of 4.04 eV in r²SCAN with spin–orbit coupling.", "The sums count the calculated bands' states within 1.2 eV of the band edges, with BoltzTraP2's limit on the Fermi function's argument (fd._FD_XMAX) set to 60. For the second set, our script finds the mean squared velocity at each energy in bins of 0.005 meV, on up to eight randomly shifted k-meshes.", "BoltzTraP2 interpolated the bands from 162 k-points that symmetry leaves distinct, and misses further points near the edges by about 2 meV. The crystal's lattice planes lie up to 14.3 Å apart, so each k-point near a band edge was put on a line of 16 across the zone, at right angles to those planes. As a check, the sums were repeated with lines of half as many, and with a Fourier series that is smoother from one line to the next, each time with other random shifts. That changes the given tables of Seebeck coefficients and conductivities by 3% or less, with a coefficient's size taken as at least 86 μV/K and at most 500. Any that it changes by over 5%, or doesn't give, is null, as is an axis's coefficient wherever its conductivity is. So is any mass or power factor that rests on one, or itself changes by over 10%, or whose best doping isn't settled.", "The highest power factor is sought among the dopings of 10¹⁷ to 10²¹ per cm³ that give the coefficient the carriers' own sign, and leave the Fermi level within 0.5 eV of the gap. At 300, 600 and 900 K it is still rising at one of those limits."]}, "run_times": {"this_property": ["r²SCAN+SOC single point with band energies, 3 runs (24 atoms, 18 k-points): from 17 s (bands at 24 k-points) to 41 s (bands at 39 k-points) on 16 vCPUs, summing to 82 s.", "Gaussian-process model of a hybrid's correction to the bands, 3 runs: 1 to 2 s each on 4 vCPUs, summing to 4 s.", "HSE06+SOC single point with band energies, 3 runs (24 atoms, 8 k-points, light settings): from 2.3 min (bands at 11 k-points) to 3.8 min (bands at 9 k-points) on 32 vCPUs, summing to 9.1 min.", "r²SCAN+SOC single point with band energies, 2 runs (24 atoms, 18 k-points): 1.9 min (bands at 69 k-points) and 2.1 min (bands at 68 k-points) on 16 vCPUs (Intel Xeon).", "BoltzTraP2, band interpolation and Boltzmann transport, 3 runs (24 atoms, 32 bands): from 35 s (162 irreducible k-points) to 38 s (90 irreducible k-points) on 4 vCPUs (AMD EPYC), summing to 1.8 min.", "Together these used 6.4 vCPU-hours."]}}